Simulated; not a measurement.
{"formula": "ReB2", "space_group": "P6_3/mmc", "property": "the elastic constants, and the bulk, shear and Young's moduli", "method": {"name": "small strains, starting from the crystal as relaxed in revPBE+D3", "program": "our DFT code", "run_in": "revPBE+D3", "as_run": ["Our DFT code strained the relaxed crystal, in revPBE+D3."], "in_general": "The cell is strained slightly along each independent direction, its atoms are relaxed, and the elastic constants are read from the stresses, in the ground state's own method and magnetic order. The moduli are Hill's means for a dense polycrystal at 0 K. They say how a perfect crystal gives at first, and nothing of when it yields or breaks. Our DFT code, VASP or ABINIT gives the forces and stresses, and our own scripts fit the constants to them. Outside our DFT code they also relax the atoms, and they correct VASP's stress for its cutoff."}, "notes": ["Our DFT code strained the relaxed crystal, in revPBE+D3."], "values": {"bulk_modulus_in_GPa": 361, "shear_modulus_in_GPa": 295, "Young's_modulus_in_GPa": 695}, "structure": {"cell": {"a": 2.877, "c": 7.448}, "sites": [["Re", "2c", "1/3", "2/3", 0.25], ["B", "4f", "1/3", "2/3", 0.5478]], "relaxed_in": "revPBE+D3", "starting_structure": "a measured one from the Crystallography Open Database"}, "notes_on_the_results": {"notes": ["Elastic constants in GPa (atoms relaxed under strains of about 2%, x along a and y in the plane of a and b): C₁₁ = 682, C₁₂ = 171, C₁₃ = 127, C₃₃ = 1080, C₄₄ = 286.", "A polycrystal, by Hill's mean: bulk modulus 361 GPa, shear modulus 295 GPa, Young's modulus 695 GPa, Poisson's ratio 0.18."]}, "run_times": {"this_calculation": ["Our DFT code, revPBE+D3 relaxation in a fixed cell for the elastic constants, 4 runs (6 atoms, 4,761 k-points): from 4 s (3 steps) to 24 s (4 steps) on 16 vCPUs, summing to 48 s."]}}